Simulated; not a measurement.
{"formula": "Y2IrAuGa4", "space_group": "Amm2", "property": "orbital make-up of the electronic states", "method": {"name": "r²SCAN, with Löwdin's projections of the states", "program": "our DFT code", "known_error": "In our tests on 61 crystals, our DFT code and VASP agreed within 0.05 eV on a centre and 1 point on a share nine times in ten, but another choice of orbitals often changes a share by 10 to 60% of itself, and typically moves a centre by 0.1 eV, or by 0.3 for an early metal's d and 0.7 for a metal's p."}, "notes": ["Our DFT code projects the states on free atoms' orbitals, made orthogonal by Löwdin's method, and our own script averages over energy, so counts and shares are approximate.", "A shell's centre is the mean energy of the middle 80% of its filled states, over all its element's atoms, and its marks are the means around their 10% and 90% points. Its count includes its share of the bonds, so a formally empty shell has one too.", "Energies are from the Fermi level, and states are counted down to −12 eV, or −17 for Y 4d, Ga 4s and Ga 4p. A shell may have gaps between its marks, so its centre is a mean and needn't be a level. Weight in a distant band can pull a mark far out, and the centre too.", "Densities of states are of both spins, and are converged to about 5%, except beside narrow peaks and in dips. Those at the Fermi level are averaged over about 0.1 eV, so beside a steep edge they take in its tail.", "The rest of the states lies in shells that aren't named, such as most elements' outer s, or in no orbital, as between the atoms. Most metals' empty p shells aren't projected on, so their neighbours' counts and shares take in part of that weight.", "The d shell of Y is wide enough to take in part of the neighbours' states, so its weight in the filled states and at the Fermi level can be too high.", "These states are calculated without spin–orbit coupling, which would split Au 5d and Ir 5d."], "structure": {"cell": {"a": 6.683, "b": 4.364, "c": 10.183}, "sites": [["Y", "2a", 0, 0, 0], ["Y", "2b", 0.5, 0, 0.1703], ["Ir", "2a", 0, 0, 0.2875], ["Au", "2b", 0.5, 0, 0.8799], ["Ga", "4c", 0.1914, 0, 0.7135], ["Ga", "4c", 0.298, 0, 0.4532]], "relaxed_in": "r²SCAN", "starting_structure": "a calculated one from the Open Quantum Materials Database"}, "values": {"filled_shells": {"Y 4d": {"electrons_per_atom": 2.1, "centre_eV": -2.66, "lower_mark_eV": -7.2, "upper_mark_eV": -0.3}, "Ir 5d": {"electrons_per_atom": 8.0, "centre_eV": -2.56, "lower_mark_eV": -4.3, "upper_mark_eV": -1.0}, "Au 5d": {"electrons_per_atom": 9.4, "centre_eV": -5.55, "lower_mark_eV": -6.7, "upper_mark_eV": -4.0}, "Ga 4s": {"electrons_per_atom": 1.1, "centre_eV": -6.81, "lower_mark_eV": -9.4, "upper_mark_eV": -2.3}, "Ga 4p": {"electrons_per_atom": 2.3, "centre_eV": -3.19, "lower_mark_eV": -7.4, "upper_mark_eV": -0.6}}, "states_at_the_fermi_level_per_eV_per_atom": 0.35, "mean_states_per_eV_per_atom_in_ranges_from_the_fermi_level": {"−1.5 to 0 eV": 0.56, "−0.3 to 0 eV": 0.42, "0 to 0.3 eV": 0.28, "0 to 1.5 eV": 0.28}, "shares_at_the_fermi_level_percent": {"Y 4d": 39, "Ga 4p": 34, "Ir 5d": 14, "Ga 4s": 3, "Au 5d": 3, "the rest": 7}, "states_at_the_fermi_level_per_eV_per_atom_of_its_element": {"Y 4d": 0.56, "Ir 5d": 0.41, "Au 5d": 0.071, "Ga 4s": 0.023, "Ga 4p": 0.24}}, "ground_state": {"method": "r²SCAN", "program": "our DFT code", "energy_above_hull_meV_per_atom": 35, "magnetic_order": "none"}, "notes_on_the_results": {"notes": ["Within 1.5 eV of the Fermi level the density of states, per eV and atom and averaged over about 0.1 eV, is highest (0.65) at −0.55 eV. Within 1.5 eV of the Fermi level it is lowest (0.18) at +0.65 eV."]}, "run_times": {"this_property": ["Our DFT code, r²SCAN single point with density of states (8 atoms, 486 k-points, 2,560-point k-mesh for the density of states): 51 s on 16 vCPUs (AMD EPYC)."]}}